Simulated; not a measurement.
{"formula": "Ba2Mn2PuN6", "space_group": "R-3m", "property": "Bader charges", "method": {"name": "r²SCAN, with Bader's analysis of the density", "program": "our DFT code", "known_error": "In our tests on over 100 crystals, our DFT code's and VASP's mean charges of an element differed by 0.01 e in the median, and by about 0.3 e at most, in perchlorates, where our DFT code's match a calculation with all the electrons."}, "notes": ["A Bader charge is not an oxidation state: in a salt it's usually smaller, and in an alloy it also counts how the atoms share the space.", "Our own script averages the atoms' charges, and gives any maximum of the density on a bond between two like atoms of a non-metal or metalloid to those atoms.", "Electrons between the atoms, as in an electride, count as an atom's unless the density has a maximum there.", "The values leave out spin–orbit coupling.", "The remaining notes are on the crystal's structure and ground state.", "A partly filled 5f shell has several states in r²SCAN, and a calculation can end in one that is up to 0.1 eV per atom above the lowest, with another gap and another ranking of the magnetic orders. In our tests, r²SCAN's volumes for metals with moments on plutonium ran from 6% too small to 10% too large.", "The ground state's moments on plutonium are the spins alone, without the orbital moments that spin–orbit coupling brings. The real moments on plutonium, and their order, may be quite different, and in many such metals they vanish.", "DFT can miss strong correlation in the 5f bands of plutonium, so the real states at the Fermi level may be quite different.", "r²SCAN can give a metal moments that are too large, or that the real one lacks, and can choose the wrong order."], "caution": "The crystal's structure or ground state is in some doubt; see the notes after the results.", "values": {"mean_charges_e": {"Ba": 1.51, "Mn": 1.27, "Pu": 2.11, "N": -1.28}, "mean_basin_volumes_Å3": {"Ba": 24.6, "Mn": 9.6, "Pu": 15.8, "N": 15.3}}, "structure": {"cell": {"a": 5.97, "c": 17.136}, "sites": [["Ba", "6c", 0, 0, 0.2298], ["Mn", "6c", 0, 0, 0.431], ["Pu", "3a", 0, 0, 0], ["N", "18h", 0.1597, 0.8403, 0.5894]], "relaxed_in": "r²SCAN", "starting_structure": "a calculated one from the Alexandria database"}, "ground_state": {"method": "r²SCAN", "program": "our DFT code", "energy_above_hull_meV_per_atom": 67, "magnetic_order": "antiferromagnetic"}, "notes_on_the_results": {"notes": ["The remaining notes are on the crystal's structure and ground state.", "The Mn ions lie on a symmetry axis and, by a rough count from the net moment, may have their d level partly filled, and no run started from a Jahn–Teller distortion that alternates from ion to ion. So r²SCAN could have missed a gap that needs such a distortion, or an order of the orbitals or charges.", "The ground state's bands, in r²SCAN, touch or overlap only slightly, and that functional can close a real gap.", "Spin–orbit coupling takes the ground state's density of states at the Fermi level from 0.12 to 0.17 per eV per atom."]}, "run_times": {"this_property": ["Our DFT code, r²SCAN single point with Bader charges (22 atoms, 338 k-points, spin-polarised): 78 s on 16 vCPUs (Intel Xeon)."]}}